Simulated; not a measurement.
{"material": "amorphous Hf₀.₉B₀.₁O₁.₉₅ on GaN", "family": "amorphous insulators on GaN and silicon carbide", "design": {"channel": "GaN", "host": "Hf", "guest": "B", "share": 0.1, "nitrogen": 0}, "what": "one periodic stack of amorphous Hf₀.₉B₀.₁O₁.₉₅ and GaN(0001), with two interfaces", "formula": "Ga120Hf33B4H18N120O81", "method": "Quenched from the melt with the learned potential PET-MAD, and partly relaxed in r²SCAN with the channel's inner planes held. The barriers use this stack's line-up, HSE06 edges for the channel, and dielectric-dependent PBE0 edges for the vibrating glass. The channel is two mirrored halves, whose backs are capped with hydrogen and face each other across a gap.", "check_against_measurements": {"summary": "Barriers for holes were compared with 18 photoemission values from three groups, mostly of simple oxides on GaN. A change of insulator within one group's values was 0.63 eV off, against 1.03 eV for predicting no change, but among the metal oxides alone it was hardly better than predicting no change. Barriers for electrons failed the same check (1.6 eV off, no better than no change), and oxynitrides, the interface's own dipole and the other properties are unchecked.", "properties": {"barrier for holes": {"bar": "missed, with an error in a change of 0.63 eV, where 0.5 was allowed and predicting no change gives 1.03", "least_change_taken_as_resolved": "0.65 eV"}}, "failed": {"barrier for electrons": "an error in a change of 1.63 eV, against a bar of 0.50 and 1.60 for predicting no change"}}, "known_limit": "Against 12 measured cases on GaN and SiC, ten of this method's conduction edges were within about 0.8 eV, as often high as low. MgO's was about 3 eV too low, and that of an oxide of Al and Ti 1.5 eV too high. So a change in the barrier for electrons between insulators was no better than predicting none.", "caveats": ["By our own rule, a cell is partly crystallised if its cations' strongest Bragg peak is over half a perfect crystal's. Glassy ones have 0.15 to 0.4 of it, and some lie between.", "The hybrid's gaps of these glasses can miss those of real films by about 2 eV either way. Silica's is 9.9 eV against a measured 8.9 (Afanas'ev and Stesmans, 2000), and MgO's barriers on GaN are 2.3 eV for holes and 0.1 for electrons, against a measured 1.2 and 2.8 (Supardan and colleagues, 2019)."], "against_photoemission": "This very pair wasn't compared. In the check's HfO₂ on GaN, the barrier for holes is 0.31 eV above the median of 2 series of measurements (whose values span 1.3 eV). This design may miss by another amount.", "quench_ps": 13.8, "partly_crystallised": false, "strongest_bragg_peak_of_the_cations": 0.215, "barriers_ev": {"electrons": 1.923, "holes": 1.194}, "r2scan_gap_at_one_k_point_ev": 2.414, "largest_force_left_ev_angstrom": 0.163, "structure_from_learned_potential": {"lattice_angstrom": [[9.567, 5.524, 0.0], [-9.567, 5.524, 0.0], [0.0, 0.0, 44.92]], "sites_fractional": [["Ga", 0.0024, 0.4982, 0.6245], ["Ga", 0.1756, 0.8407, 0.6223], ["Ga", 0.0031, 0.9998, 0.6267], ["Ga", 0.1647, 0.3285, 0.6252], ["Ga", 0.3286, 0.6651, 0.6255], ["Ga", 0.3399, 0.1713, 0.6229], ["Ga", 0.5091, 0.5027, 0.6246], ["Ga", 0.6628, 0.8258, 0.6251], ["Ga", 0.5032, 0.9996, 0.6235], ["Ga", 0.6686, 0.3311, 0.625], ["Ga", 0.8349, 0.6724, 0.6224], ["Ga", 0.8333, 0.1641, 0.6235], ["N", 0.1656, 0.6675, 0.61], ["N", 0.3416, 0.0064, 0.6089], ["N", 0.1678, 0.1648, 0.6103], ["N", 0.3353, 0.4988, 0.6131], ["N", 0.4987, 0.8298, 0.6107], ["N", 0.5055, 0.3373, 0.6095], ["N", 0.6662, 0.6667, 0.6081], ["N", 0.8327, 0.9936, 0.6119], ["N", 0.6674, 0.1649, 0.6098], ["N", 0.836, 0.5022, 0.6118], ["N", 0.0066, 0.8369, 0.6103], ["N", 0.0016, 0.3325, 0.6096], ["Ga", 0.1665, 0.6664, 0.5666], ["Ga", 0.3349, 0.0014, 0.566], ["Ga", 0.1664, 0.1661, 0.567], ["Ga", 0.3338, 0.4997, 0.5678], ["Ga", 0.5, 0.8326, 0.567], ["Ga", 0.501, 0.3343, 0.5665], ["Ga", 0.6659, 0.6667, 0.5658], ["Ga", 0.8333, 0.9984, 0.5676], ["Ga", 0.6665, 0.1664, 0.5666], ["Ga", 0.8336, 0.5, 0.5673], ["Ga", 0.0011, 0.8346, 0.5667], ["Ga", 0.0005, 0.3333, 0.5666], ["N", 0.0, 0.5, 0.5525], ["N", 0.1667, 0.8333, 0.5525], ["N", 0.0, 0.0, 0.5525], ["N", 0.1667, 0.3333, 0.5525], ["N", 0.3333, 0.6667, 0.5525], ["N", 0.3333, 0.1667, 0.5525], ["N", 0.5, 0.5, 0.5525], ["N", 0.6667, 0.8333, 0.5525], ["N", 0.5, 0.0, 0.5525], ["N", 0.6667, 0.3333, 0.5525], ["N", 0.8333, 0.6667, 0.5525], ["N", 0.8333, 0.1667, 0.5525], ["Ga", 0.0, 0.5, 0.509], ["Ga", 0.1667, 0.8333, 0.509], ["Ga", 0.0, 0.0, 0.509], ["Ga", 0.1667, 0.3333, 0.509], ["Ga", 0.3333, 0.6667, 0.509], ["Ga", 0.3333, 0.1667, 0.509], ["Ga", 0.5, 0.5, 0.509], ["Ga", 0.6667, 0.8333, 0.509], ["Ga", 0.5, 0.0, 0.509], ["Ga", 0.6667, 0.3333, 0.509], ["Ga", 0.8333, 0.6667, 0.509], ["Ga", 0.8333, 0.1667, 0.509], ["N", 0.1667, 0.6667, 0.4947], ["N", 0.3333, 1.0, 0.4947], ["N", 0.1667, 0.1667, 0.4947], ["N", 0.3333, 0.5, 0.4947], ["N", 0.5, 0.8333, 0.4947], ["N", 0.5, 0.3333, 0.4947], ["N", 0.6667, 0.6667, 0.4947], ["N", 0.8333, 1.0, 0.4947], ["N", 0.6667, 0.1667, 0.4947], ["N", 0.8333, 0.5, 0.4947], ["N", 0.0, 0.8333, 0.4947], ["N", 1.0, 0.3333, 0.4947], ["Ga", 0.1667, 0.6667, 0.4512], ["Ga", 0.3333, 1.0, 0.4512], ["Ga", 0.1667, 0.1667, 0.4512], ["Ga", 0.3333, 0.5, 0.4512], ["Ga", 0.5, 0.8333, 0.4512], ["Ga", 0.5, 0.3333, 0.4512], ["Ga", 0.6667, 0.6667, 0.4512], ["Ga", 0.8333, 1.0, 0.4512], ["Ga", 0.6667, 0.1667, 0.4512], ["Ga", 0.8333, 0.5, 0.4512], ["Ga", 0.0, 0.8333, 0.4512], ["Ga", 1.0, 0.3333, 0.4512], ["N", 0.0, 0.5, 0.4369], ["N", 0.1667, 0.8333, 0.4369], ["N", 0.0, 0.0, 0.4369], ["N", 0.1667, 0.3333, 0.4369], ["N", 0.3333, 0.6667, 0.4369], ["N", 0.3333, 0.1667, 0.4369], ["N", 0.5, 0.5, 0.4369], ["N", 0.6667, 0.8333, 0.4369], ["N", 0.5, 0.0, 0.4369], ["N", 0.6667, 0.3333, 0.4369], ["N", 0.8333, 0.6667, 0.4369], ["N", 0.8333, 0.1667, 0.4369], ["Ga", 0.0, 0.5, 0.3933], ["Ga", 0.1667, 0.8333, 0.3933], ["Ga", 0.0, 0.0, 0.3933], ["Ga", 0.1667, 0.3333, 0.3933], ["Ga", 0.3333, 0.6667, 0.3933], ["Ga", 0.3333, 0.1667, 0.3933], ["Ga", 0.5, 0.5, 0.3933], ["Ga", 0.6667, 0.8333, 0.3933], ["Ga", 0.5, 0.0, 0.3933], ["Ga", 0.6667, 0.3333, 0.3933], ["Ga", 0.8333, 0.6667, 0.3933], ["Ga", 0.8333, 0.1667, 0.3933], ["N", 0.1667, 0.6667, 0.3791], ["N", 0.3333, 1.0, 0.3791], ["N", 0.1667, 0.1667, 0.3791], ["N", 0.3333, 0.5, 0.3791], ["N", 0.5, 0.8333, 0.3791], ["N", 0.5, 0.3333, 0.3791], ["N", 0.6667, 0.6667, 0.3791], ["N", 0.8333, 1.0, 0.3791], ["N", 0.6667, 0.1667, 0.3791], ["N", 0.8333, 0.5, 0.3791], ["N", 0.0, 0.8333, 0.3791], ["N", 1.0, 0.3333, 0.3791], ["H", 0.3333, 1.0, 0.3564], ["H", 0.1667, 0.1667, 0.3564], ["H", 0.3333, 0.5, 0.3564], ["H", 0.5, 0.8333, 0.3564], ["H", 0.6667, 0.6667, 0.3564], ["H", 0.6667, 0.1667, 0.3564], ["H", 0.8333, 0.5, 0.3564], ["H", 0.0, 0.8333, 0.3564], ["H", 1.0, 0.3333, 0.3564], ["Ga", 0.0011, 0.503, 0.9957], ["Ga", 0.162, 0.8322, 0.0011], ["Ga", 0.9967, 0.0025, 0.0013], ["Ga", 0.1635, 0.3375, 0.9997], ["Ga", 0.3329, 0.6683, 0.9987], ["Ga", 0.3348, 0.1702, 0.0015], ["Ga", 0.5002, 0.4997, 0.0012], ["Ga", 0.6644, 0.8312, 0.0009], ["Ga", 0.5031, 0.0007, 0.0009], ["Ga", 0.6639, 0.3303, 0.9988], ["Ga", 0.8337, 0.6644, 0.0007], ["Ga", 0.8304, 0.1721, 0.0043], ["N", 0.1662, 0.6673, 0.0133], ["N", 0.3327, 1.0, 0.0135], ["N", 0.1656, 0.1702, 0.0142], ["N", 0.3327, 0.5018, 0.0134], ["N", 0.4978, 0.8311, 0.0146], ["N", 0.5002, 0.3339, 0.015], ["N", 0.6676, 0.6661, 0.0148], ["N", 0.8297, 0.0, 0.0146], ["N", 0.6619, 0.1671, 0.0163], ["N", 0.8336, 0.4968, 0.0129], ["N", 0.9963, 0.8353, 0.015], ["N", 0.0017, 0.3414, 0.015], ["Ga", 0.1662, 0.6657, 0.0571], ["Ga", 0.3335, 0.9999, 0.0576], ["Ga", 0.1667, 0.1677, 0.0578], ["Ga", 0.3332, 0.5004, 0.0574], ["Ga", 0.4994, 0.8327, 0.0578], ["Ga", 0.5008, 0.3335, 0.058], ["Ga", 0.6671, 0.6665, 0.058], ["Ga", 0.8328, 0.9995, 0.0582], ["Ga", 0.6655, 0.167, 0.0587], ["Ga", 0.834, 0.4987, 0.0568], ["Ga", 0.9993, 0.8334, 0.0582], ["Ga", 0.0013, 0.3361, 0.0579], ["N", 0.0, 0.5, 0.0721], ["N", 0.1667, 0.8333, 0.0721], ["N", 0.0, 0.0, 0.0721], ["N", 0.1667, 0.3333, 0.0721], ["N", 0.3333, 0.6667, 0.0721], ["N", 0.3333, 0.1667, 0.0721], ["N", 0.5, 0.5, 0.0721], ["N", 0.6667, 0.8333, 0.0721], ["N", 0.5, 0.0, 0.0721], ["N", 0.6667, 0.3333, 0.0721], ["N", 0.8333, 0.6667, 0.0721], ["N", 0.8333, 0.1667, 0.0721], ["Ga", 0.0, 0.5, 0.1156], ["Ga", 0.1667, 0.8333, 0.1156], ["Ga", 0.0, 0.0, 0.1156], ["Ga", 0.1667, 0.3333, 0.1156], ["Ga", 0.3333, 0.6667, 0.1156], ["Ga", 0.3333, 0.1667, 0.1156], ["Ga", 0.5, 0.5, 0.1156], ["Ga", 0.6667, 0.8333, 0.1156], ["Ga", 0.5, 0.0, 0.1156], ["Ga", 0.6667, 0.3333, 0.1156], ["Ga", 0.8333, 0.6667, 0.1156], ["Ga", 0.8333, 0.1667, 0.1156], ["N", 0.1667, 0.6667, 0.1299], ["N", 0.3333, 1.0, 0.1299], ["N", 0.1667, 0.1667, 0.1299], ["N", 0.3333, 0.5, 0.1299], ["N", 0.5, 0.8333, 0.1299], ["N", 0.5, 0.3333, 0.1299], ["N", 0.6667, 0.6667, 0.1299], ["N", 0.8333, 1.0, 0.1299], ["N", 0.6667, 0.1667, 0.1299], ["N", 0.8333, 0.5, 0.1299], ["N", 0.0, 0.8333, 0.1299], ["N", 1.0, 0.3333, 0.1299], ["Ga", 0.1667, 0.6667, 0.1735], ["Ga", 0.3333, 1.0, 0.1735], ["Ga", 0.1667, 0.1667, 0.1735], ["Ga", 0.3333, 0.5, 0.1735], ["Ga", 0.5, 0.8333, 0.1735], ["Ga", 0.5, 0.3333, 0.1735], ["Ga", 0.6667, 0.6667, 0.1735], ["Ga", 0.8333, 1.0, 0.1735], ["Ga", 0.6667, 0.1667, 0.1735], ["Ga", 0.8333, 0.5, 0.1735], ["Ga", 0.0, 0.8333, 0.1735], ["Ga", 1.0, 0.3333, 0.1735], ["N", 0.0, 0.5, 0.1877], ["N", 0.1667, 0.8333, 0.1877], ["N", 0.0, 0.0, 0.1877], ["N", 0.1667, 0.3333, 0.1877], ["N", 0.3333, 0.6667, 0.1877], ["N", 0.3333, 0.1667, 0.1877], ["N", 0.5, 0.5, 0.1877], ["N", 0.6667, 0.8333, 0.1877], ["N", 0.5, 0.0, 0.1877], ["N", 0.6667, 0.3333, 0.1877], ["N", 0.8333, 0.6667, 0.1877], ["N", 0.8333, 0.1667, 0.1877], ["Ga", 0.0, 0.5, 0.2313], ["Ga", 0.1667, 0.8333, 0.2313], ["Ga", 0.0, 0.0, 0.2313], ["Ga", 0.1667, 0.3333, 0.2313], ["Ga", 0.3333, 0.6667, 0.2313], ["Ga", 0.3333, 0.1667, 0.2313], ["Ga", 0.5, 0.5, 0.2313], ["Ga", 0.6667, 0.8333, 0.2313], ["Ga", 0.5, 0.0, 0.2313], ["Ga", 0.6667, 0.3333, 0.2313], ["Ga", 0.8333, 0.6667, 0.2313], ["Ga", 0.8333, 0.1667, 0.2313], ["N", 0.1667, 0.6667, 0.2455], ["N", 0.3333, 1.0, 0.2455], ["N", 0.1667, 0.1667, 0.2455], ["N", 0.3333, 0.5, 0.2455], ["N", 0.5, 0.8333, 0.2455], ["N", 0.5, 0.3333, 0.2455], ["N", 0.6667, 0.6667, 0.2455], ["N", 0.8333, 1.0, 0.2455], ["N", 0.6667, 0.1667, 0.2455], ["N", 0.8333, 0.5, 0.2455], ["N", 0.0, 0.8333, 0.2455], ["N", 1.0, 0.3333, 0.2455], ["H", 0.3333, 1.0, 0.2682], ["H", 0.1667, 0.1667, 0.2682], ["H", 0.3333, 0.5, 0.2682], ["H", 0.5, 0.8333, 0.2682], ["H", 0.6667, 0.6667, 0.2682], ["H", 0.6667, 0.1667, 0.2682], ["H", 0.8333, 0.5, 0.2682], ["H", 0.0, 0.8333, 0.2682], ["H", 1.0, 0.3333, 0.2682], ["O", 0.3777, 0.0946, 0.7743], ["Hf", 0.2077, 0.1778, 0.6922], ["Hf", 0.3267, 0.3785, 0.8154], ["Hf", 0.2881, 0.8371, 0.8828], ["Hf", 0.1304, 0.6276, 0.6979], ["O", 0.3592, 0.2023, 0.6637], ["O", 0.5861, 0.445, 0.803], ["O", 0.1111, 0.0897, 0.8629], ["O", 0.6018, 0.7253, 0.7903], ["O", 0.6195, 0.7766, 0.9039], ["O", 0.2989, 0.6714, 0.6661], ["Hf", 0.9466, 0.113, 0.7494], ["O", 0.6683, 0.3805, 0.728], ["O", 0.3581, 0.8219, 0.8411], ["Hf", 0.276, 0.967, 0.7407], ["B", 0.0896, 0.1194, 0.8897], ["Hf", 0.8191, 0.3377, 0.7467], ["O", 0.3043, 0.6135, 0.7196], ["O", 0.2614, 0.5015, 0.783], ["Hf", 0.8011, 0.8726, 0.8733], ["O", 0.8333, 0.5308, 0.9012], ["O", 0.1257, 0.2938, 0.8239], ["O", 0.128, 0.838, 0.9609], ["O", 0.952, 0.0744, 0.8981], ["O", 0.3631, 0.6952, 0.898], ["Hf", 0.5064, 0.3048, 0.7619], ["O", 0.5286, 0.525, 0.7455], ["O", 0.6471, 0.8025, 0.9597], ["O", 0.4013, 0.3839, 0.8594], ["O", 0.8397, 0.7166, 0.7749], ["O", 0.4533, 0.9585, 0.9083], ["Hf", 0.3525, 0.6999, 0.8056], ["O", 0.101, 0.2484, 0.723], ["Hf", 0.3728, 0.9979, 0.8155], ["O", 0.8914, 0.8638, 0.8341], ["O", 0.3587, 0.3769, 0.703], ["O", 0.3293, 0.0174, 0.8612], ["O", 0.1331, 0.7794, 0.7544], ["O", 0.8163, 0.7413, 0.6591], ["O", 0.141, 0.6193, 0.8098], ["Hf", 0.4037, 0.3505, 0.9284], ["O", 0.5541, 0.1792, 0.8302], ["Hf", 0.5391, 0.3499, 0.6917], ["Hf", 0.4596, 0.5854, 0.878], ["Hf", 0.3259, 0.4559, 0.7404], ["O", 0.4005, 0.8765, 0.7851], ["O", 0.6612, 0.2683, 0.778], ["O", 0.6668, 0.4063, 0.8609], ["Hf", 0.6826, 0.7317, 0.7486], ["O", 0.7688, 0.0214, 0.857], ["O", 0.8334, 0.654, 0.9594], ["O", 0.0327, 0.545, 0.9545], ["Hf", 0.4502, 0.2306, 0.8611], ["O", 0.3132, 0.4548, 0.9109], ["O", 0.6531, 0.3143, 0.665], ["O", 0.0116, 0.7117, 0.699], ["Hf", 0.1612, 0.01, 0.9391], ["O", 0.147, 0.8884, 0.8111], ["O", 0.5766, 0.8162, 0.731], ["O", 0.5669, 0.5143, 0.9061], ["O", 0.7233, 0.6859, 0.705], ["Hf", 0.9877, 0.6819, 0.9257], ["O", 0.0001, 0.4555, 0.7212], ["B", 0.3413, 0.912, 0.6759], ["Hf", 0.0425, 0.4019, 0.8056], ["O", 0.4078, 0.1845, 0.7213], ["O", 0.0215, 0.4801, 0.6656], ["O", 0.2227, 0.8824, 0.6624], ["O", 0.1319, 0.2883, 0.6659], ["O", 0.0255, 0.065, 0.783], ["O", 0.1889, 0.1777, 0.9119], ["O", 0.8276, 0.1833, 0.7235], ["Hf", 0.0882, 0.0305, 0.8205], ["O", 0.1215, 0.6441, 0.9011], ["O", 0.9277, 0.2576, 0.7752], ["O", 0.4742, 0.9569, 0.6655], ["O", 0.5819, 0.5296, 0.6649], ["O", 0.8649, 0.7864, 0.9092], ["O", 0.3329, 0.8714, 0.7066], ["Hf", 0.7219, 0.6688, 0.8148], ["O", 0.3772, 0.5746, 0.8363], ["O", 0.884, 0.3335, 0.8375], ["O", 0.0333, 0.0073, 0.6682], ["O", 0.1394, 0.3475, 0.9585], ["Hf", 0.9411, 0.8418, 0.698], ["O", 0.0056, 0.0302, 0.959], ["Hf", 0.4681, 0.7798, 0.6955], ["O", 0.339, 0.6756, 0.9563], ["Hf", 0.6062, 0.1585, 0.9289], ["O", 0.0153, 0.3351, 0.9061], ["O", 0.8561, 0.5939, 0.8238], ["O", 0.1421, 0.8805, 0.9056], ["Hf", 0.6893, 0.6703, 0.9342], ["O", 0.8297, 0.1654, 0.6635], ["Hf", 0.9626, 0.1838, 0.9387], ["Hf", 0.7327, 0.3787, 0.8176], ["O", 0.1357, 1.0, 0.7191], ["O", 0.6332, 0.2955, 0.9591], ["O", 0.328, 0.3155, 0.7713], ["Hf", 0.5038, 0.8292, 0.9322], ["O", 0.8338, 0.198, 0.9647], ["O", 0.3233, 0.172, 0.9596], ["O", 0.7468, 0.0941, 0.9151], ["O", 0.6095, 0.763, 0.6667], ["B", 0.6789, 0.6738, 0.6746], ["Hf", 0.9733, 0.2949, 0.6891], ["Hf", 0.1799, 0.5246, 0.9259], ["O", 0.7337, 0.2881, 0.8932], ["B", 0.7482, 0.4183, 0.8853], ["O", 0.5118, 0.4948, 0.9603], ["Hf", 0.8499, 0.202, 0.877], ["Hf", 0.0113, 0.6941, 0.7903], ["O", 0.6486, 0.6884, 0.8548], ["O", 0.9111, 0.4766, 0.7817], ["O", 0.53, 0.9928, 0.9605], ["O", 0.4693, 0.2253, 0.9068], ["O", 0.8632, 0.9199, 0.7316], ["O", 0.308, 0.1784, 0.8226]]}, "structure_after_r2scan": {"lattice_angstrom": [[9.567, 5.524, 0.0], [-9.567, 5.524, 0.0], [0.0, 0.0, 44.92]], "sites_fractional": [["Ga", 0.0002, 0.4966, 0.6248], ["Ga", 0.1726, 0.8389, 0.6226], ["Ga", 0.0007, 0.9982, 0.6271], ["Ga", 0.1617, 0.3259, 0.626], ["Ga", 0.3257, 0.6631, 0.626], ["Ga", 0.3368, 0.1698, 0.6233], ["Ga", 0.5053, 0.5009, 0.6244], ["Ga", 0.6604, 0.8243, 0.6254], ["Ga", 0.4999, 0.9979, 0.6242], ["Ga", 0.6652, 0.33, 0.6254], ["Ga", 0.8316, 0.6709, 0.6225], ["Ga", 0.8308, 0.1626, 0.6236], ["N", 0.1633, 0.6661, 0.6102], ["N", 0.3391, 0.0049, 0.6092], ["N", 0.1652, 0.163, 0.6105], ["N", 0.3318, 0.4968, 0.613], ["N", 0.4963, 0.8288, 0.611], ["N", 0.5025, 0.3355, 0.6095], ["N", 0.6633, 0.6654, 0.608], ["N", 0.8307, 0.9923, 0.612], ["N", 0.6644, 0.1636, 0.6101], ["N", 0.8336, 0.5009, 0.612], ["N", 0.0039, 0.8354, 0.6105], ["N", 0.9995, 0.3311, 0.6098], ["Ga", 0.1662, 0.6663, 0.5668], ["Ga", 0.3348, 0.0014, 0.5663], ["Ga", 0.1661, 0.1661, 0.5672], ["Ga", 0.333, 0.4993, 0.568], ["Ga", 0.4997, 0.8326, 0.5673], ["Ga", 0.5006, 0.334, 0.5667], ["Ga", 0.6657, 0.6666, 0.5659], ["Ga", 0.8332, 0.9983, 0.5677], ["Ga", 0.666, 0.1663, 0.5669], ["Ga", 0.8334, 0.4999, 0.5675], ["Ga", 0.0008, 0.8345, 0.5669], ["Ga", 0.0004, 0.3332, 0.5668], ["N", 0.0, 0.5, 0.5525], ["N", 0.1667, 0.8333, 0.5525], ["N", 0.0, 0.0, 0.5525], ["N", 0.1667, 0.3333, 0.5525], ["N", 0.3333, 0.6667, 0.5525], ["N", 0.3333, 0.1667, 0.5525], ["N", 0.5, 0.5, 0.5525], ["N", 0.6667, 0.8333, 0.5525], ["N", 0.5, 0.0, 0.5525], ["N", 0.6667, 0.3333, 0.5525], ["N", 0.8333, 0.6667, 0.5525], ["N", 0.8333, 0.1667, 0.5525], ["Ga", 0.0, 0.5, 0.509], ["Ga", 0.1667, 0.8333, 0.509], ["Ga", 0.0, 0.0, 0.509], ["Ga", 0.1667, 0.3333, 0.509], ["Ga", 0.3333, 0.6667, 0.509], ["Ga", 0.3333, 0.1667, 0.509], ["Ga", 0.5, 0.5, 0.509], ["Ga", 0.6667, 0.8333, 0.509], ["Ga", 0.5, 0.0, 0.509], ["Ga", 0.6667, 0.3333, 0.509], ["Ga", 0.8333, 0.6667, 0.509], ["Ga", 0.8333, 0.1667, 0.509], ["N", 0.1667, 0.6667, 0.4947], ["N", 0.3333, 1.0, 0.4947], ["N", 0.1667, 0.1667, 0.4947], ["N", 0.3333, 0.5, 0.4947], ["N", 0.5, 0.8333, 0.4947], ["N", 0.5, 0.3333, 0.4947], ["N", 0.6667, 0.6667, 0.4947], ["N", 0.8333, 1.0, 0.4947], ["N", 0.6667, 0.1667, 0.4947], ["N", 0.8333, 0.5, 0.4947], ["N", 0.0, 0.8333, 0.4947], ["N", 1.0, 0.3333, 0.4947], ["Ga", 0.1667, 0.6667, 0.4512], ["Ga", 0.3333, 1.0, 0.4512], ["Ga", 0.1667, 0.1667, 0.4512], ["Ga", 0.3333, 0.5, 0.4512], ["Ga", 0.5, 0.8333, 0.4512], ["Ga", 0.5, 0.3333, 0.4512], ["Ga", 0.6667, 0.6667, 0.4512], ["Ga", 0.8333, 1.0, 0.4512], ["Ga", 0.6667, 0.1667, 0.4512], ["Ga", 0.8333, 0.5, 0.4512], ["Ga", 0.0, 0.8333, 0.4512], ["Ga", 1.0, 0.3333, 0.4512], ["N", 0.0, 0.5, 0.4369], ["N", 0.1667, 0.8333, 0.4369], ["N", 0.0, 0.0, 0.4369], ["N", 0.1667, 0.3333, 0.4369], ["N", 0.3333, 0.6667, 0.4369], ["N", 0.3333, 0.1667, 0.4369], ["N", 0.5, 0.5, 0.4369], ["N", 0.6667, 0.8333, 0.4369], ["N", 0.5, 0.0, 0.4369], ["N", 0.6667, 0.3333, 0.4369], ["N", 0.8333, 0.6667, 0.4369], ["N", 0.8333, 0.1667, 0.4369], ["Ga", 0.0, 0.5, 0.3933], ["Ga", 0.1667, 0.8333, 0.3933], ["Ga", 0.0, 0.0, 0.3933], ["Ga", 0.1667, 0.3333, 0.3933], ["Ga", 0.3333, 0.6667, 0.3933], ["Ga", 0.3333, 0.1667, 0.3933], ["Ga", 0.5, 0.5, 0.3933], ["Ga", 0.6667, 0.8333, 0.3933], ["Ga", 0.5, 0.0, 0.3933], ["Ga", 0.6667, 0.3333, 0.3933], ["Ga", 0.8333, 0.6667, 0.3933], ["Ga", 0.8333, 0.1667, 0.3933], ["N", 0.1667, 0.6667, 0.3791], ["N", 0.3333, 1.0, 0.3791], ["N", 0.1667, 0.1667, 0.3791], ["N", 0.3333, 0.5, 0.3791], ["N", 0.5, 0.8333, 0.3791], ["N", 0.5, 0.3333, 0.3791], ["N", 0.6667, 0.6667, 0.3791], ["N", 0.8333, 1.0, 0.3791], ["N", 0.6667, 0.1667, 0.3791], ["N", 0.8333, 0.5, 0.3791], ["N", 0.0, 0.8333, 0.3791], ["N", 1.0, 0.3333, 0.3791], ["H", 0.3333, 1.0, 0.3564], ["H", 0.1667, 0.1667, 0.3564], ["H", 0.3333, 0.5, 0.3564], ["H", 0.5, 0.8333, 0.3564], ["H", 0.6667, 0.6667, 0.3564], ["H", 0.6667, 0.1667, 0.3564], ["H", 0.8333, 0.5, 0.3564], ["H", 0.0, 0.8333, 0.3564], ["H", 1.0, 0.3333, 0.3564], ["Ga", 0.001, 0.5029, 0.9973], ["Ga", 0.1623, 0.8318, 0.9995], ["Ga", 0.0028, 0.001, 0.9997], ["Ga", 0.1707, 0.3389, 0.0009], ["Ga", 0.3338, 0.6709, 0.9972], ["Ga", 0.3358, 0.1712, 0.0007], ["Ga", 0.5008, 0.5009, 0.0016], ["Ga", 0.6642, 0.8333, 0.0003], ["Ga", 0.5029, 0.0022, 0.0015], ["Ga", 0.6663, 0.332, 0.9992], ["Ga", 0.8331, 0.6654, 0.0001], ["Ga", 0.8319, 0.1669, 0.0024], ["N", 0.1676, 0.6686, 0.0131], ["N", 0.3315, 0.0003, 0.0133], ["N", 0.1683, 0.1704, 0.0145], ["N", 0.3352, 0.5061, 0.0138], ["N", 0.4981, 0.8324, 0.0144], ["N", 0.5017, 0.3348, 0.0149], ["N", 0.6681, 0.668, 0.0144], ["N", 0.8338, 0.9975, 0.0142], ["N", 0.6673, 0.1684, 0.0156], ["N", 0.8343, 0.4992, 0.0132], ["N", 0.9981, 0.8334, 0.0144], ["N", 0.0027, 0.3384, 0.0139], ["Ga", 0.167, 0.6667, 0.0569], ["Ga", 0.3327, 0.9997, 0.0574], ["Ga", 0.1668, 0.1672, 0.0579], ["Ga", 0.3335, 0.5015, 0.0575], ["Ga", 0.4992, 0.8324, 0.0577], ["Ga", 0.5006, 0.3334, 0.058], ["Ga", 0.6674, 0.6672, 0.0578], ["Ga", 0.8335, 0.9991, 0.0577], ["Ga", 0.6667, 0.1673, 0.0583], ["Ga", 0.8338, 0.4995, 0.057], ["Ga", 0.9996, 0.8334, 0.0577], ["Ga", 0.0008, 0.3351, 0.0575], ["N", 0.0, 0.5, 0.0721], ["N", 0.1667, 0.8333, 0.0721], ["N", 0.0, 0.0, 0.0721], ["N", 0.1667, 0.3333, 0.0721], ["N", 0.3333, 0.6667, 0.0721], ["N", 0.3333, 0.1667, 0.0721], ["N", 0.5, 0.5, 0.0721], ["N", 0.6667, 0.8333, 0.0721], ["N", 0.5, 0.0, 0.0721], ["N", 0.6667, 0.3333, 0.0721], ["N", 0.8333, 0.6667, 0.0721], ["N", 0.8333, 0.1667, 0.0721], ["Ga", 0.0, 0.5, 0.1156], ["Ga", 0.1667, 0.8333, 0.1156], ["Ga", 0.0, 0.0, 0.1156], ["Ga", 0.1667, 0.3333, 0.1156], ["Ga", 0.3333, 0.6667, 0.1156], ["Ga", 0.3333, 0.1667, 0.1156], ["Ga", 0.5, 0.5, 0.1156], ["Ga", 0.6667, 0.8333, 0.1156], ["Ga", 0.5, 0.0, 0.1156], ["Ga", 0.6667, 0.3333, 0.1156], ["Ga", 0.8333, 0.6667, 0.1156], ["Ga", 0.8333, 0.1667, 0.1156], ["N", 0.1667, 0.6667, 0.1299], ["N", 0.3333, 1.0, 0.1299], ["N", 0.1667, 0.1667, 0.1299], ["N", 0.3333, 0.5, 0.1299], ["N", 0.5, 0.8333, 0.1299], ["N", 0.5, 0.3333, 0.1299], ["N", 0.6667, 0.6667, 0.1299], ["N", 0.8333, 1.0, 0.1299], ["N", 0.6667, 0.1667, 0.1299], ["N", 0.8333, 0.5, 0.1299], ["N", 0.0, 0.8333, 0.1299], ["N", 1.0, 0.3333, 0.1299], ["Ga", 0.1667, 0.6667, 0.1735], ["Ga", 0.3333, 1.0, 0.1735], ["Ga", 0.1667, 0.1667, 0.1735], ["Ga", 0.3333, 0.5, 0.1735], ["Ga", 0.5, 0.8333, 0.1735], ["Ga", 0.5, 0.3333, 0.1735], ["Ga", 0.6667, 0.6667, 0.1735], ["Ga", 0.8333, 1.0, 0.1735], ["Ga", 0.6667, 0.1667, 0.1735], ["Ga", 0.8333, 0.5, 0.1735], ["Ga", 0.0, 0.8333, 0.1735], ["Ga", 1.0, 0.3333, 0.1735], ["N", 0.0, 0.5, 0.1877], ["N", 0.1667, 0.8333, 0.1877], ["N", 0.0, 0.0, 0.1877], ["N", 0.1667, 0.3333, 0.1877], ["N", 0.3333, 0.6667, 0.1877], ["N", 0.3333, 0.1667, 0.1877], ["N", 0.5, 0.5, 0.1877], ["N", 0.6667, 0.8333, 0.1877], ["N", 0.5, 0.0, 0.1877], ["N", 0.6667, 0.3333, 0.1877], ["N", 0.8333, 0.6667, 0.1877], ["N", 0.8333, 0.1667, 0.1877], ["Ga", 0.0, 0.5, 0.2313], ["Ga", 0.1667, 0.8333, 0.2313], ["Ga", 0.0, 0.0, 0.2313], ["Ga", 0.1667, 0.3333, 0.2313], ["Ga", 0.3333, 0.6667, 0.2313], ["Ga", 0.3333, 0.1667, 0.2313], ["Ga", 0.5, 0.5, 0.2313], ["Ga", 0.6667, 0.8333, 0.2313], ["Ga", 0.5, 0.0, 0.2313], ["Ga", 0.6667, 0.3333, 0.2313], ["Ga", 0.8333, 0.6667, 0.2313], ["Ga", 0.8333, 0.1667, 0.2313], ["N", 0.1667, 0.6667, 0.2455], ["N", 0.3333, 1.0, 0.2455], ["N", 0.1667, 0.1667, 0.2455], ["N", 0.3333, 0.5, 0.2455], ["N", 0.5, 0.8333, 0.2455], ["N", 0.5, 0.3333, 0.2455], ["N", 0.6667, 0.6667, 0.2455], ["N", 0.8333, 1.0, 0.2455], ["N", 0.6667, 0.1667, 0.2455], ["N", 0.8333, 0.5, 0.2455], ["N", 0.0, 0.8333, 0.2455], ["N", 1.0, 0.3333, 0.2455], ["H", 0.3333, 1.0, 0.2682], ["H", 0.1667, 0.1667, 0.2682], ["H", 0.3333, 0.5, 0.2682], ["H", 0.5, 0.8333, 0.2682], ["H", 0.6667, 0.6667, 0.2682], ["H", 0.6667, 0.1667, 0.2682], ["H", 0.8333, 0.5, 0.2682], ["H", 0.0, 0.8333, 0.2682], ["H", 1.0, 0.3333, 0.2682], ["O", 0.3567, 0.0943, 0.7752], ["Hf", 0.2025, 0.1673, 0.6938], ["Hf", 0.3052, 0.3785, 0.8151], ["Hf", 0.2652, 0.8349, 0.882], ["Hf", 0.12, 0.623, 0.699], ["O", 0.3522, 0.1993, 0.664], ["O", 0.5652, 0.4337, 0.8032], ["O", 0.0319, 0.0275, 0.8652], ["O", 0.5842, 0.7155, 0.7886], ["O", 0.6135, 0.7791, 0.9033], ["O", 0.2922, 0.6677, 0.6663], ["Hf", 0.9287, 0.1067, 0.7487], ["O", 0.6564, 0.3744, 0.7282], ["O", 0.3348, 0.8228, 0.8391], ["Hf", 0.2634, 0.9475, 0.7436], ["B", 0.0458, 0.0872, 0.8915], ["Hf", 0.8044, 0.3301, 0.7467], ["O", 0.2978, 0.6118, 0.7204], ["O", 0.2373, 0.4931, 0.7832], ["Hf", 0.7948, 0.8687, 0.871], ["O", 0.8212, 0.524, 0.9003], ["O", 0.1047, 0.2856, 0.8254], ["O", 0.1291, 0.8336, 0.9585], ["O", 0.9165, 0.0612, 0.9032], ["O", 0.3736, 0.7341, 0.8952], ["Hf", 0.4909, 0.2995, 0.7617], ["O", 0.514, 0.5178, 0.7445], ["O", 0.6342, 0.8067, 0.9591], ["O", 0.3884, 0.3926, 0.8578], ["O", 0.8198, 0.7028, 0.7736], ["O", 0.3669, 0.9599, 0.9179], ["Hf", 0.3206, 0.6936, 0.8042], ["O", 0.0885, 0.2383, 0.7233], ["Hf", 0.3498, 0.997, 0.8156], ["O", 0.8637, 0.851, 0.8293], ["O", 0.3453, 0.3712, 0.7031], ["O", 0.3139, 0.02, 0.862], ["O", 0.1086, 0.7571, 0.7533], ["O", 0.8091, 0.7387, 0.6589], ["O", 0.1143, 0.608, 0.8112], ["Hf", 0.3767, 0.3628, 0.9295], ["O", 0.53, 0.1764, 0.8298], ["Hf", 0.5304, 0.3493, 0.692], ["Hf", 0.4474, 0.5964, 0.8766], ["Hf", 0.3104, 0.4486, 0.7402], ["O", 0.3611, 0.869, 0.7818], ["O", 0.6439, 0.2594, 0.7779], ["O", 0.648, 0.4013, 0.8613], ["Hf", 0.6699, 0.725, 0.7476], ["O", 0.7613, 0.0212, 0.8578], ["O", 0.8233, 0.6583, 0.9586], ["O", 0.0236, 0.5299, 0.9563], ["Hf", 0.431, 0.2356, 0.8606], ["O", 0.2923, 0.4659, 0.9078], ["O", 0.6462, 0.3155, 0.6653], ["O", 0.9976, 0.7014, 0.697], ["Hf", 0.2026, 0.0058, 0.9343], ["O", 0.1248, 0.8849, 0.8097], ["O", 0.5721, 0.8192, 0.7305], ["O", 0.542, 0.5149, 0.9062], ["O", 0.7129, 0.679, 0.7047], ["Hf", 0.9648, 0.684, 0.9237], ["O", 0.9892, 0.4497, 0.7218], ["B", 0.3331, 0.9098, 0.6766], ["Hf", 0.0146, 0.3879, 0.8075], ["O", 0.3934, 0.1814, 0.7215], ["O", 0.0164, 0.4759, 0.6659], ["O", 0.2153, 0.8803, 0.6627], ["O", 0.1248, 0.2819, 0.6663], ["O", 0.0107, 0.064, 0.7826], ["O", 0.1621, 0.1567, 0.9092], ["O", 0.816, 0.1792, 0.7231], ["Hf", 0.0628, 0.0236, 0.8201], ["O", 0.1089, 0.6421, 0.9014], ["O", 0.9075, 0.2479, 0.7759], ["O", 0.4663, 0.9546, 0.6661], ["O", 0.5723, 0.5272, 0.6645], ["O", 0.8429, 0.7707, 0.907], ["O", 0.3232, 0.8668, 0.7071], ["Hf", 0.6981, 0.6573, 0.8137], ["O", 0.3597, 0.5807, 0.8352], ["O", 0.8579, 0.3204, 0.8395], ["O", 0.0283, 0.0024, 0.6686], ["O", 0.1823, 0.348, 0.9582], ["Hf", 0.9342, 0.8367, 0.6982], ["O", 0.0381, 0.0285, 0.9586], ["Hf", 0.4603, 0.7777, 0.6955], ["O", 0.3322, 0.6798, 0.955], ["Hf", 0.5603, 0.1606, 0.9297], ["O", 0.9958, 0.3224, 0.9091], ["O", 0.835, 0.5849, 0.8234], ["O", 0.106, 0.8665, 0.9013], ["Hf", 0.6709, 0.671, 0.9337], ["O", 0.8236, 0.1614, 0.6635], ["Hf", 0.0034, 0.1857, 0.9405], ["Hf", 0.7132, 0.369, 0.8176], ["O", 0.128, 0.9847, 0.7199], ["O", 0.6472, 0.3031, 0.9593], ["O", 0.314, 0.3143, 0.7721], ["Hf", 0.5087, 0.8542, 0.9302], ["O", 0.8484, 0.1612, 0.9626], ["O", 0.3402, 0.1797, 0.9588], ["O", 0.6509, 0.0494, 0.9109], ["O", 0.6033, 0.7611, 0.6666], ["B", 0.6712, 0.671, 0.6743], ["Hf", 0.9673, 0.2912, 0.6889], ["Hf", 0.1636, 0.5309, 0.9269], ["O", 0.7028, 0.2797, 0.8954], ["B", 0.7278, 0.4114, 0.8857], ["O", 0.5031, 0.4989, 0.9605], ["Hf", 0.8163, 0.1855, 0.8824], ["Hf", 0.9879, 0.6844, 0.7902], ["O", 0.6332, 0.6852, 0.8538], ["O", 0.8914, 0.4662, 0.7824], ["O", 0.5221, 0.0023, 0.9612], ["O", 0.437, 0.2322, 0.9067], ["O", 0.8544, 0.9138, 0.7316], ["O", 0.2768, 0.1716, 0.8253]]}, "definitions": "The barrier for holes is the channel's valence edge less the insulator's, and that for electrons is the insulator's conduction edge less the channel's. By our own rule, the glass's valence edge passes over one filled level for every 20 anions, which in oxides usually puts it 0.2 to 0.7 eV under the highest, and with nitrogen can put it further. Its conduction edge passes over up to as many empty levels that are spread over fewer than ten atoms.", "run_times": ["r²SCAN and HSE06 on the channel's crystal (4 atoms): 11 s on 16 vCPUs (Intel Xeon).", "melt, quench and vibrations of the glass with PET-MAD, 6 runs (103 atoms): 1,745 to 2,161 s each on 4 vCPUs (AMD EPYC).", "r²SCAN relaxation of the glass in the DFT code, 6 runs (103 atoms): 133 to 695 s each on 16 vCPUs (AMD EPYC, Intel Xeon).", "levels of the glass in the DFT code, once with HSE06 and twice with dielectric-dependent PBE0, 6 runs (103 atoms): 471 to 980 s each on 16 vCPUs (AMD EPYC).", "melt and quench of the insulator on the channel with PET-MAD, 10 runs (286 atoms): 1,378 to 2,727 s each on 16 vCPUs (AMD EPYC, Intel Xeon).", "r²SCAN relaxation of the stack in the DFT code, 10 runs (376 atoms): 336 to 963 s each on 16 vCPUs (AMD EPYC, Intel Xeon)."]}